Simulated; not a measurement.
{"formula": "WOBr4", "space_group": "I4", "property": "lattice thermal conductivity", "of": {"temperature_K": 600}, "method": {"name": "the phonons' Boltzmann equation with three-phonon, four-phonon and isotope scattering, and wave-like tunnelling between branches, on forces from r²SCAN+rVV10", "program": "The DFT code, phono3py 4.13 and FourPhonon 1.3, with our own scripts for the force constants", "known_error": "In our test of r²SCAN+rVV10 near 300 K on 14 crystals of layers or chains, and none of molecules, it was typically a factor of 1.4 from the measured value, and mostly too high."}, "notes": ["The crystal is taken as perfectly ordered, and any mixing of its elements on one kind of site, as in a solid solution, would usually lower the conductivity, and greatly if their masses differ widely.", "The conductivity is a mean over directions, for the perfect lattice as it is at 0 K, whether or not that survives to this temperature.", "The force constants were fitted to the forces in 244 randomly displaced supercells, with Born charges found by perturbation theory with r²SCAN.", "Across weak bonds the value is the least sure: in three layered crystals, other random supercells moved it by 11 to 24%, and the ratio of the best direction to the worst by up to 37%.", "The strongest bonds set the cubic forces' share, which says little of a loosely held atom.", "The carriers' medians are weighted by the heat that each mode carries, and that of the free path needn't be the product of the other two. These medians follow whichever modes still carry the heat, so more scattering can raise them.", "The carriers' speed along a direction is only its part that way, and the figures that name no direction are of the mean.", "Branches are counted from the lowest at each wavevector.", "The phonons' mesh has 1,862 wavevectors, and a listed mode's share of the heat is that of all its equivalent wavevectors together. The modes nearest Γ also stand for the longer waves that the mesh misses, so their shares, and those of the lowest frequencies, depend on the mesh. The four-phonon rates are sampled at random, so the lifetime and share of a mode that is scattered mostly that way can be far off.", "Tunnelling between branches is in the conductivity, and is left out of the shares of the heat and of the medians.", "Wavevectors q are in the reciprocal axes of the conventional cell.", "The values leave out spin–orbit coupling.", "The remaining notes are on the crystal's structure and ground state.", "The gap of a halide in r²SCAN+rVV10 is typically 25 to 35% too narrow, by our tests.", "With spin–orbit coupling a gap in r²SCAN+rVV10 is usually too narrow, so it needn't be nearer the real one than the gap without."], "caution": "Some of these results are doubtful; see the notes after them.", "structure": {"cell": {"a": 9.03, "c": 3.85}, "sites": [["W", "2a", 0, 0, 0], ["O", "2a", 0, 0, 0.4557], ["Br", "8c", 0.0715, 0.7388, 0.9377]], "relaxed_in": "r²SCAN+rVV10", "starting_structure": "a calculated one from the Materials Project"}, "values": {"conductivity_W_per_m_K": 1.3, "conductivity_by_axis_W_per_m_K": {"a": 0.42, "b": 0.42, "c": 3.0}, "isotopically_pure_conductivity_W_per_m_K": 1.3, "conductivity_in_100_nm_grains_W_per_m_K": 1.2, "conductivity_by_axis_within_one_100_nm_grain_W_per_m_K": {"a": 0.38, "b": 0.38, "c": 2.7}, "frequency_below_which_heat_is_carried_in_100_nm_grains_cm-1": {"50%": 81, "90%": 839}, "percent_of_heat_by_the_lowest_three_branches_in_100_nm_grains": 43, "lattice_thermal_diffusivity_mm2_per_s": 0.83, "isochoric_heat_capacity_MJ_per_m3_K": 1.54, "heat_carriers": {"median_free_path_nm": 4.6, "median_speed_km_per_s": 2.9, "median_lifetime_ps": 2.0, "percent_of_heat_capacity_that_carries_half_the_heat": 4.3}, "heat_carriers_along_the_best_direction": {"median_speed_km_per_s": 3.2, "median_lifetime_ps": 1.7, "percent_of_heat_capacity_that_carries_half_the_heat": 2.7}, "heat_carriers_along_the_worst_direction": {"median_speed_km_per_s": 1.0, "median_lifetime_ps": 4.2, "percent_of_heat_capacity_that_carries_half_the_heat": 0.63}, "frequency_below_which_heat_is_carried_cm-1": {"50%": 63, "90%": 831}, "percent_of_heat_by_frequency_cm-1": {"0 to 100": 55, "100 to 200": 19, "200 to 300": 5, "300 to 400": 2, "400 to 500": 0, "500 to 600": 0, "600 to 700": 0, "700 to 800": 5, "800 to 900": 13, "over 900": 2}, "percent_of_heat_by_branch": {"1": 11, "2": 12, "3": 24, "4": 4, "5": 1, "6": 0, "7 to 18": 47}, "modes_that_carry_the_most_heat": [{"branch": 3, "at": "q = (1/7, 0, 1/19)", "equivalent_wavevectors": 8, "frequency_cm-1": 22, "speed_km_per_s": 4.3, "lifetime_ps": 11, "percent_of_heat": 3.3}, {"branch": 3, "at": "q = (0, 0, 1/19)", "equivalent_wavevectors": 2, "frequency_cm-1": 23, "speed_km_per_s": 4.8, "lifetime_ps": 26, "percent_of_heat": 2.4}, {"branch": 3, "at": "q = (1/7, 1/7, 1/19)", "equivalent_wavevectors": 8, "frequency_cm-1": 23, "speed_km_per_s": 3.5, "lifetime_ps": 10, "percent_of_heat": 1.7}, {"branch": 3, "at": "q = (1/7, 0, 2/19)", "equivalent_wavevectors": 8, "frequency_cm-1": 42, "speed_km_per_s": 4.2, "lifetime_ps": 8.0, "percent_of_heat": 1.7}, {"branch": 3, "at": "q = (1/7, 1/7, 2/19)", "equivalent_wavevectors": 8, "frequency_cm-1": 42, "speed_km_per_s": 4.1, "lifetime_ps": 6.5, "percent_of_heat": 1.3}, {"branch": 2, "at": "q = (1/7, 0, 0)", "equivalent_wavevectors": 4, "frequency_cm-1": 10, "speed_km_per_s": 1.8, "lifetime_ps": 36, "percent_of_heat": 1.2}, {"branch": 3, "at": "q = (2/7, 0, 2/19)", "equivalent_wavevectors": 8, "frequency_cm-1": 42, "speed_km_per_s": 3.9, "lifetime_ps": 5.4, "percent_of_heat": 1.0}, {"branch": 3, "at": "q = (1/7, 0, 0)", "equivalent_wavevectors": 4, "frequency_cm-1": 11, "speed_km_per_s": 2.0, "lifetime_ps": 22, "percent_of_heat": 0.9}], "heat_capacity_weighted_anharmonic_linewidth_percent_of_frequency": 5.0, "that_linewidth_without_four_phonon_scattering_percent": 3.1, "cubic_forces_at_classical_thermal_displacements_percent_of_harmonic": 23, "four_phonon_percent_of_heat_carrying_phonons_scattering": 33, "tunnelling_percent_of_conductivity": 7}, "ground_state": {"method": "r²SCAN+rVV10", "program": "dft", "energy_above_hull_meV_per_atom": 0, "magnetic_order": "none"}, "notes_on_the_results": {"notes": ["The conductivity would be 72% higher without four-phonon scattering, and 6% lower in the relaxation-time approximation. The rise without four-phonon scattering is more than those collisions' share suggests, partly since it rests on modes with little other scattering, which are sampled coarsely.", "Our own correction for the longest sound waves, which phono3py's mesh samples poorly, gives 5% of the conductivity.", "The grains' walls are taken to scatter every phonon. The conductivity in grains includes 0.09 W/(m K) of tunnelling, which was calculated again with the walls' scattering added to the modes' widths. The values by axis within one grain include tunnelling.", "Tunnelling isn't calculated again for the mean values without four-phonon scattering and with one isotope of each element, but is held at 0.09 W/(m K).", "By the fitted force constants, the lowest optical mode at Γ is 63 cm⁻¹, moving the atoms mostly perpendicular to c, with 100% of its kinetic energy on Br; and the lowest mode of the waves that double the cell, at q = (1/2, 1/2, 0), is 22 cm⁻¹, moving the atoms mostly perpendicular to c, with 57% of its kinetic energy on Br and 40% on W. Under 40 cm⁻¹ the fit can be off by tens of cm⁻¹, and can hide a weak instability. A mode can be low because its atoms are heavy, so these shares needn't show which atom is held most loosely.", "At 600 K its phonons are strongly damped. Heat then also shifts their frequencies, which is left out, and can change the value by a third or more.", "A separate calculation of its harmonic spectrum, by frozen waves, found no imaginary mode at its own wavevectors."]}, "run_times": {"this_property": ["Drawing of randomly displaced supercells: 2 s on 4 vCPUs (AMD EPYC).", "r²SCAN+rVV10 single point, 110 runs: from 4 s (30 atoms, 2×2×2 k-mesh) to 15 s (30 atoms, 3×3×3 k-mesh) on 16 vCPUs (AMD EPYC), summing to 14 min.", "r²SCAN+rVV10 single point, 138 runs: from 6 s (18 atoms, 2×2×2 k-mesh) to 22 s (24 atoms, 12 k-points) on 4 vCPUs (AMD EPYC), summing to 30 min.", "r²SCAN DFPT permittivity and Born charges with their ground state (6 atoms, 160 k-points, further k-points of its own for the field's response): 9 s on 16 vCPUs (AMD EPYC).", "phono3py and FourPhonon, phonon Boltzmann transport with three-phonon scattering and randomly sampled four-phonon processes, after a fit of force constants to given forces (6 atoms, 1,862 three-phonon q-points): 2.9 min on 16 vCPUs (AMD EPYC).", "Together these used 6.5 vCPU-hours."]}}